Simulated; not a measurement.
{"formula": "LaMg2Pd9", "space_group": "P4/mmm", "property": "orbital make-up of the electronic states", "method": {"name": "r²SCAN, with Löwdin's projections of the states", "program": "our DFT code", "known_error": "In our tests on 61 crystals, our DFT code and VASP agreed within 0.05 eV on a centre and 1 point on a share nine times in ten, but another choice of orbitals often changes a share by 10 to 60% of itself, and typically moves a centre by 0.1 eV, or by 0.3 for an early metal's d and 0.7 for a metal's p."}, "notes": ["Our DFT code projects the states on free atoms' orbitals, made orthogonal by Löwdin's method, and our own script averages over energy, so counts and shares are approximate.", "A shell's centre is the mean energy of the middle 80% of its filled states, over all its element's atoms, and its marks are the means around their 10% and 90% points. Its count includes its share of the bonds, so a formally empty shell has one too.", "Energies are from the Fermi level, and states are counted down to −12 eV, or −17 for La 5d. A shell may have gaps between its marks, so its centre is a mean and needn't be a level. Weight in a distant band can pull a mark far out, and the centre too.", "Densities of states are of both spins, and are converged to about 5%, except beside narrow peaks and in dips. Those at the Fermi level are averaged over about 0.1 eV, so beside a steep edge they take in its tail.", "The rest of the states lies in shells that aren't named, such as most elements' outer s, or in no orbital, as between the atoms. Most metals' empty p shells aren't projected on, so their neighbours' counts and shares take in part of that weight.", "The d shell of La is wide enough to take in part of the neighbours' states, so its weight in the filled states and at the Fermi level can be too high.", "The f shell of La is empty in the free atom, so its count is mixed in from other states, and its weight in the filled states and at the Fermi level depends much on the projection."], "caution": "The crystal's structure or ground state is in some doubt; see the notes after the results.", "structure": {"cell": {"a": 4.098, "c": 11.692}, "sites": [["La", "1a", 0, 0, 0], ["Mg", "2g", 0, 0, 0.3433], ["Pd", "1c", 0.5, 0.5, 0], ["Pd", "2e", 0, 0.5, 0.5], ["Pd", "2h", 0.5, 0.5, 0.3421], ["Pd", "4i", 0, 0.5, 0.1841]], "relaxed_in": "r²SCAN", "starting_structure": "a calculated one from the Alexandria database"}, "values": {"filled_shells": {"La 5d": {"electrons_per_atom": 2.2, "centre_eV": -2.98, "lower_mark_eV": -4.5, "upper_mark_eV": -0.9}, "La 4f": {"electrons_per_atom": 0.3, "centre_eV": -2.37, "lower_mark_eV": -3.9, "upper_mark_eV": -0.9}, "Pd 4d": {"electrons_per_atom": 9.4, "centre_eV": -2.52, "lower_mark_eV": -4.1, "upper_mark_eV": -0.8}}, "states_at_the_fermi_level_per_eV_per_atom": 0.8, "mean_states_per_eV_per_atom_in_ranges_from_the_fermi_level": {"−1.5 to 0 eV": 1.27, "−0.3 to 0 eV": 0.96, "0 to 0.3 eV": 0.55, "0 to 1.5 eV": 0.26}, "shares_at_the_fermi_level_percent": {"Pd 4d": 72, "La 5d": 5, "the rest": 22}, "states_at_the_fermi_level_per_eV_per_atom_of_its_element": {"La 5d": 0.52, "La 4f": 0.031, "Pd 4d": 0.77}}, "ground_state": {"method": "r²SCAN", "program": "our DFT code", "energy_above_hull_meV_per_atom": 30, "magnetic_order": "none"}, "notes_on_the_results": {"notes": ["Within 1.5 eV of the Fermi level the density of states, per eV and atom and averaged over about 0.1 eV, is highest (2.21) at the lower end of that range. Within 1.5 eV of the Fermi level it is lowest (0.12) at +1.40 eV.", "The remaining notes are on the crystal's structure and ground state.", "Learned potentials relaxed some other structures of this formula and put them higher, and DFT didn't calculate them, so one may still be lower."]}, "run_times": {"this_property": ["Our DFT code, r²SCAN single point with density of states (12 atoms, 243 k-points, 1,536-point k-mesh for the density of states): 21 s on 16 vCPUs (AMD EPYC)."]}}